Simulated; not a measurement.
{"fragment": "Ir(EtCp)(chd)", "formula": "IrC13H17", "abbreviations": {"EtCp": "ethylcyclopentadienyl, C7H9", "chd": "1,3-cyclohexadiene, C6H8"}, "face": "Ir(211)", "about": "Part of a network of reactions for the thermal atomic layer deposition of Ir on itself. The slab was cut from the crystal at rev-vdW-DF2's lattice (a = 3.859 Å), and is 8.5 Å thick, with its lowest 50% of atoms held. It has (111) terraces three atoms wide, between (100) steps. In rev-vdW-DF2's tests of this slab with Cl, CO and an adatom, a finer k-mesh than the energies' moved an energy of adsorption by up to 0.008 eV (0.4%), a wider cell (where the site was the same) by 0.009 eV (0.5%), and more held layers by 0.02 eV (1.2%), where the percentages are of those energies' mean size.", "method": "Plane-wave PAW DFT. rev-vdW-DF2 made the structures and vibrations, from starts that learned potentials proposed, and r²SCAN+rVV10, optB88-vdW and RPBE are single points on those structures. optB88-vdW is close kin to rev-vdW-DF2, so their agreement shows little, and RPBE has no dispersion, so it binds large fragments too weakly. A star marks what is adsorbed. Each fragment is alone in its cell on a clean face, where a film that grows is crowded and rough. Energies are electronic, with no zero-point energy unless they say so. The slab is Ir120, with its lowest 60 atoms held, in a cell of 1.82 nm² by 27.5 Å, with a dipole correction. Its k-mesh is 2×2 shifted for structures and 2×2 shifted for energies, which are extrapolated from a Gaussian smearing of 0.2 eV. Each energy had a search for lower electronic states. rev-vdW-DF2's also tested for a magnet, and the other methods have spin only where it found one. Free molecules and solids were relaxed in rev-vdW-DF2 too, in cells and meshes of their own, and each method has one cutoff for them and the slab. Atoms count as bonded within 1.22 times the sum of their covalent radii plus 0.1 Å, and hollows of different stacking aren't told apart. Wavenumbers are with the slab held still, so by the reduced mass the stretch of a bond to one of its atoms is too low, by up to about half where that atom is much the lighter.", "search": "The learned potential PET-MAD relaxed 112 starts, which were made by bringing the free molecule down onto the face, and as that could put its centre on the slab, 24 more that were docked. It then tried 96 changes to the lowest. Another learned potential relaxed 144 more starts. DFT relaxed 2 of the proposed structures.", "known_errors": ["Against 9 binding energies of H, O and small molecules on Ru, Rh and Ir, derived from measurements, the mean absolute error was 0.33 eV (29% of the mean size) in rev-vdW-DF2, 0.49 (43%) in r²SCAN+rVV10, 0.33 (29%) in optB88-vdW and 0.29 (25%) in RPBE. In rev-vdW-DF2, all of them were too strong. RPBE's error is mostly that of NH₃ and two alkanes, which it binds too weakly or not at all. In rev-vdW-DF2, 7 differences between them of over 0.2 eV (0.61 on average) were 25% off, and 100% had the right sign. So rev-vdW-DF2 missed our pass mark (0.2 eV and 25%, with differences under 50% off and 85% right in sign). Trends between faces are barely tested. No measured case had a halogen, a precursor or a large ligand, or was on Mo or a compound.", "In all 26 whole reactions that were checked against tabulated enthalpies (of metal halides, carbonyls and RuO₄), all four methods put the way from the gaseous precursor to the film too far uphill, by a mean 1.6 to 1.9 eV a molecule (47% to 57% of the mean size). Their spread doesn't show this error, and how it's shared among the steps is unknown.", "A random 75 early fragments were searched again, about three times as hard and from another seed. In rev-vdW-DF2 that found a state over 0.1 eV lower (3% of a mean formation energy) in 6 of them, by at most 0.8 eV. The larger ones among them had had about 50 to 65 starts on PET-MAD, where later ones have 112."], "first_starts_that_became_something_else_on_PET-MAD": {"Ir(cyclo[C(CH2CH3)CHCCHCH])(chd)* + H*": 3, "Ir(cyclo[CCHCH2CH2CHCH])(EtCp)* + H*": 3, "Ir(cyclo[C(CH2CH3)CCHCHCH])(chd)* + H*": 2}, "adsorption_energy_eV": {"reaction": "Ir(EtCp)(chd)(g) → Ir(EtCp)(chd)*", "rev-vdW-DF2": -4.97, "r²SCAN+rVV10": -5.69, "optB88-vdW": -4.84, "RPBE": -1.91, "range": "3.78 eV, 87% of their mean size (0.85 eV without RPBE)", "signs": "agree"}, "formation_energy_eV": {"reaction": "Ir(solid) + 13 CH4(g) → Ir(EtCp)(chd)* + 17.5 H2(g)", "rev-vdW-DF2": 9.22, "r²SCAN+rVV10": 10.21, "optB88-vdW": 9.36, "RPBE": 13.96, "range": "4.74 eV, 44% of their mean size (0.99 eV without RPBE)", "signs": "agree"}, "desorption": {"about": "Whole, by detailed balance with an ideal gas, assuming that every collision sticks with no barrier, on 15 sites a nm². It may react sooner. The adsorbate's atoms vibrate harmonically on a rigid slab, with imaginary modes and those under 50 cm⁻¹ raised to that, which understates the entropy of what is loosely bound.", "°C": [200, 300, 400], "rev-vdW-DF2_zero_point_change_on_adsorbing_eV": -0.1, "free_energy_of_adsorption_at_10_Pa_eV": {"rev-vdW-DF2": [-3.52, -3.2, -2.89], "r²SCAN+rVV10": [-4.23, -3.92, -3.6], "optB88-vdW": [-3.39, -3.07, -2.76], "RPBE": [-0.46, -0.14, 0.17]}, "log10_rate_constant_per_s": {"rev-vdW-DF2": [-33.9, -24.6, -18.1], "r²SCAN+rVV10": [-41.5, -30.9, -23.4], "optB88-vdW": [-32.5, -23.4, -17.1], "RPBE": [-1.3, 2.3, 4.8], "range": [40.2, 33.2, 28.2], "range_without_RPBE": [9.0, 7.5, 6.3]}}, "in_rev-vdW-DF2": {"bonded": "Ir to 5 Ir; C to 1 Ir (×5)", "bonds_to_the_slab_Å": {"Ir1–Ir(s)": [2.62, 2.74, 2.76, 2.77, 2.91], "C9–Ir(s)": [2.21], "C10–Ir(s)": [2.2], "C14–Ir(s)": [2.12], "C16–Ir(s)": [2.16], "C30–Ir(s)": [2.11]}, "own_bonds_Å": {"C2–C6": 1.53, "C6–C9": 1.51, "C9–C10": 1.45, "Ir1–C12": 2.29, "C10–C12": 1.52, "C12–C14": 1.52, "C9–C16": 1.49, "C14–C16": 1.53, "Ir1–C18": 2.26, "Ir1–C20": 2.15, "C18–C20": 1.42, "Ir1–C22": 2.21, "C20–C22": 1.44, "C22–C24": 1.52, "C24–C27": 1.53, "C18–C30": 1.49, "C27–C30": 1.53, "C30–H31": 1.14}, "bader_charge_e": -0.14, "bader_charges_e": {"Ir1": 0.25, "C2": 0.01, "C6": 0.07, "C9": -0.09, "C10": -0.1, "C12": -0.09, "C14": -0.09, "C16": -0.11, "C18": -0.06, "C20": -0.09, "C22": -0.08, "C24": 0.05, "C27": 0.05, "C30": -0.12}, "work_function_eV": {"clean": 5.53, "with_it": 4.5}, "d_band_centre_of_the_bonded_atoms_when_clean_eV": -2.08, "largest_move_of_a_slab_atom_Å": 0.13, "wavenumbers_cm-1": "49 52 75 85 95 123 129 139 165 166 187 217 238 252 275 333 348 365 384 427 448 451 517 526 561 582 609 633 722 729 758 801 813 828 844 850 867 873 896 907 909 932 941 949 980 990 999 1021 1024 1043 1055 1076 1087 1092 1121 1160 1166 1169 1178 1206 1224 1231 1259 1271 1302 1310 1328 1341 1358 1382 1400 1411 1414 1424 1433 1437 2444 2865 2878 2881 2889 2919 2922 2951 2955 2983 2986 2997 3014 3037 3037 3040 3078", "poses_and_their_eV_above_it_on_the_structures_mesh": [["Ir to 5 Ir; C to 1 Ir (×5)", 0.0], ["Ir to 5 Ir; C to 1 Ir (×5)", 0.12]], "structure_Å": "Ir1 0.00 0.00 0.96; C2 6.76 -1.62 2.70; H3 7.52 -1.49 3.49; H4 7.18 -1.23 1.76; H5 6.61 -2.71 2.57; C6 5.46 -0.91 3.06; H7 5.64 0.18 3.12; H8 5.14 -1.22 4.07; C9 4.30 -1.15 2.13; C10 3.22 -0.20 1.94; H11 3.27 0.79 2.42; C12 1.89 -0.93 1.87; H13 1.53 -1.04 2.91; C14 2.33 -2.30 1.38; H15 1.64 -3.13 1.60; C16 3.78 -2.51 1.82; H17 3.97 -3.32 2.54; C18 -0.61 1.89 2.03; H19 -0.03 2.77 1.73; C20 -0.02 0.93 2.90; H21 0.97 1.08 3.33; C22 -0.79 -0.29 3.01; H23 -0.31 -1.14 3.51; C24 -2.29 -0.21 3.19; H25 -2.53 -0.56 4.21; H26 -2.80 -0.90 2.50; C27 -2.82 1.22 3.02; H28 -3.91 1.22 2.84; H29 -2.65 1.78 3.96; C30 -2.10 1.97 1.89; H31 -2.41 3.06 1.91; Ir(s) -0.33 1.47 -1.36; Ir(s) 0.22 -1.23 -1.34; Ir(s) 2.08 0.63 -0.71; Ir(s) -2.57 1.03 0.06; Ir(s) -1.99 -1.67 0.03; Ir(s) 4.42 -0.29 0.10; Ir(s) 2.63 -2.14 -0.71; Ir(s) 4.98 -3.03 0.10"}, "notes_on_the_results": {"doubts": ["It has a ring that lies on the slab, and holds its Ir by only one carbon, so it's well on the way to splitting."]}, "run_times": ["a search for a fragment's poses with the learned potential PET-MAD (151 atoms): 2,101 s on 16 vCPUs (AMD EPYC).", "relaxations with a learned potential, and not DFT (151 atoms): 51 s on one shared H100.", "rev-vdW-DF2 relaxation of a slab, 3 runs (120 to 151 atoms): 117 to 1,145 s each on 16 vCPUs (AMD EPYC).", "rev-vdW-DF2 single point on a slab, with a search for lower electronic states, 3 runs (120 to 151 atoms): 104 to 699 s each on 16 vCPUs (AMD EPYC).", "r²SCAN+rVV10 single point on a slab, with a search for lower electronic states, 2 runs (120 to 151 atoms): 311 to 322 s each on 16 vCPUs (AMD EPYC).", "optB88-vdW single point on a slab, with a search for lower electronic states, 2 runs (120 to 151 atoms): 93 to 120 s each on 16 vCPUs (AMD EPYC).", "RPBE single point on a slab, with a search for lower electronic states, 2 runs (120 to 151 atoms): 76 to 103 s each on 16 vCPUs (AMD EPYC).", "rev-vdW-DF2 force constants of an adsorbate by finite differences in the DFT code, 6 runs (151 atoms): 1,277 to 4,469 s each on 16 vCPUs (AMD EPYC, Intel Xeon)."]}